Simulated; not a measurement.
{"formula": "CsScSnI6", "space_group": "P312", "property": "Mössbauer parameters", "of": {"nucleus": "119Sn"}, "method": {"name": "r²SCAN+rVV10", "program": "dft", "known_error": "In our tests its isomer shifts missed 27 measured ones by 0.12 mm/s on average, and its splittings were typically a quarter off, and too large for tin(II)."}, "notes": ["The parameters are for atoms at rest. Velocities are for the γ ray of 23.87 keV. The splitting has the sign of eQVzz, for the excited level's tabulated quadrupole moment Q of −132 mb (Stone, IAEA, INDC(NDS)-0833, 2021).", "The isomer shift is against CaSnO₃ or SnO₂, from the density at the nucleus by a straight line that is fitted to the measured shifts of 27 sites. How well it ranks similar crystals hasn't been tested.", "Spin–orbit coupling is left out, which can move the gradients at and beside Sn and I. In our tests it moved some heavy elements' by next to nothing, and Bi's in Bi₂Se₃ by over half.", "The remaining notes are on the crystal's structure and ground state.", "The gap of a halide in r²SCAN+rVV10 is typically 25 to 35% too narrow, by our tests.", "With spin–orbit coupling a gap in r²SCAN+rVV10 is usually too narrow, so it needn't be nearer the real one than the gap without."], "structure": {"cell": {"a": 7.814, "c": 8.285}, "sites": [["Cs", "1a", 0, 0, 0], ["Sc", "1d", "1/3", "2/3", 0.5], ["Sn", "1f", "2/3", "1/3", 0.5], ["I", "6l", 0.0246, 0.3781, 0.294]], "relaxed_in": "r²SCAN+rVV10", "starting_structure": "a calculated one from the Alexandria database"}, "values": {"sites": {"Sn": {"isomer_shift_mm_per_s": 4.0, "quadrupole_splitting_mm_per_s": 0.0, "Vzz_1e21_V_per_m2": 0.039, "asymmetry": 0, "Vzz_axis": "along c"}}}, "ground_state": {"method": "r²SCAN+rVV10", "program": "dft", "energy_above_hull_meV_per_atom": 57, "magnetic_order": "none"}, "notes_on_the_results": {"notes": ["By Löwdin's projections, Sn's valence shell holds 1.95 s and 1.67 p electrons, of which the p orbital along the axis of Vzz holds 0.55 electrons, and the two across it 0.56 each on average. These counts move charge from anions to cations, so they compare only between sites with like neighbours, and to about 0.03 electron. In our tests an imbalance of under 0.2 electron followed the gradient poorly. In a few test crystals an s electron was worth about +3.6 mm/s of shift, and a p electron −0.4."]}, "run_times": {"this_property": ["r²SCAN+rVV10 single point with electric field gradients (9 atoms, 5×5×5 k-mesh): 43 s on 4 vCPUs (Intel Xeon).", "r²SCAN+rVV10 single point (9 atoms, 5×5×5 k-mesh): 57 s on 4 vCPUs (Intel Xeon).", "Together these used 6.7 vCPU-minutes."]}}